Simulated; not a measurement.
{"formula": "CaRhTeO6", "space_group": "P312", "property": "electric field gradients and quadrupole couplings", "method": {"name": "r²SCAN", "program": "dft", "known_error": "In our tests on 74 crystals, none a known magnet or with a U, 83 quadrupole couplings lay typically 10% from the measured ones, but small ones can be far off, and in four salts with nearly degenerate d orbitals Fe's Mössbauer splittings were mostly 1.6 to 3 times too large."}, "notes": ["The gradients are for atoms at rest. Vzz is the tensor's principal value of largest size. A coupling is the size of eQVzz/h, for the isotope's tabulated quadrupole moment Q (Stone, IAEA, INDC(NDS)-0833, 2021).", "Spin–orbit coupling is left out, which can move the gradients at and beside Te. In our tests it moved some heavy elements' by next to nothing, and Bi's in Bi₂Se₃ by over half.", "The remaining notes are on the crystal's structure and ground state.", "The magnetic orders were compared without spin–orbit coupling, which is strong on Rh, and can change which is lowest.", "r²SCAN can choose the wrong magnetic order, or give one to a crystal that really has none."], "caution": "The crystal's structure or ground state is in some doubt; see the notes after the results.", "values": {"sites": {"Ca": {"Vzz_1e21_V_per_m2": -1.48, "asymmetry": 0.18, "isotope": "43Ca", "quadrupole_coupling_size_MHz": 1.46, "highest_NQR_line_MHz": 0.311}, "Rh": {"Vzz_1e21_V_per_m2": -17.5, "asymmetry": 0.07}, "Te": {"Vzz_1e21_V_per_m2": 9.4, "asymmetry": 0.17}, "O": {"Vzz_1e21_V_per_m2": -12.0, "asymmetry": 0.66, "isotope": "17O", "quadrupole_coupling_size_MHz": 7.45, "highest_NQR_line_MHz": 2.08}}}, "structure": {"cell": {"a": 5.178, "c": 5.021}, "sites": [["Ca", "1a", 0, 0, 0], ["Rh", "1d", "1/3", "2/3", 0.5], ["Te", "1f", "2/3", "1/3", 0.5], ["O", "6l", 0.3694, 0.0073, 0.7133]], "relaxed_in": "r²SCAN", "starting_structure": "a calculated one, made by putting other elements into a structure from the Materials Project or the Crystallography Open Database and relaxing it with the learned potential PET-OMat"}, "ground_state": {"method": "r²SCAN", "program": "dft", "energy_above_hull_meV_per_atom": 15, "magnetic_order": "ferromagnetic", "kind_of_order_is_decided_in_this_method": false}, "notes_on_the_results": {"notes": ["By Löwdin's projections, O's p orbital along the axis of Vzz holds 1.87 electrons, and the two across it 1.57 each on average. These counts move charge from anions to cations, so they compare only between sites with like neighbours, and to about 0.03 electron. In our tests such counts followed large changes of a gradient, but not always those of about 10%.", "The gradients are those of the magnetic state, whose order, uneven filling of the orbitals or slight distortion can give a site a gradient or an asymmetry that the structure's symmetry forbids. Where it makes a site's atoms differ, the largest is given. Vzz runs from −12.0 to +7.6 at O. An NQR line leaves out the hyperfine field of that order, which would split it.", "The remaining notes are on the crystal's structure and ground state.", "The magnetic order is undecided, since the lowest states are too close to rank with confidence.", "A distortion to a lower symmetry strains the crystal by up to 1.2% and shifts atoms by up to 0.05 Å, which is averaged out in the structure that is given.", "Without a U, the gap in r²SCAN of a compound with moments on an open d shell can be several times too narrow."]}, "run_times": {"this_property": ["r²SCAN single point with electric field gradients (9 atoms, 360 k-points, spin-polarised): 27 s on 16 vCPUs (AMD EPYC).", "r²SCAN single point (9 atoms, 360 k-points, spin-polarised): 38 s on 16 vCPUs (AMD EPYC).", "Together these used 17 vCPU-minutes."]}}